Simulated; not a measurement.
{"formula": "BiTa2O6F", "space_group": "Imma", "property": "effective masses", "method": {"name": "r²SCAN without spin–orbit coupling or phonons, as the bare bands' conductivity masses, averaged over each edge's carriers at 300 K", "program": "The DFT code and BoltzTraP2 26.3.1"}, "notes": ["A carrier's mass is the harmonic mean over directions.", "The distance to the next band is the least at one k-point, among the states within 0.1 eV of the edge.", "Spin–orbit coupling on its heavy atoms can change the masses markedly.", "Coordinates of k are in the reciprocal axes of the conventional cell.", "The remaining notes are on the crystal's structure and ground state.", "With spin–orbit coupling a gap in r²SCAN is usually too narrow, so it needn't be nearer the real one than the gap without."], "caution": "Some of these results are doubtful; see the notes after them.", "values": {"electron_mass_mₑ": 0.69, "electron_masses_by_direction_mₑ": {"along c": 0.56, "along b": 0.76, "along a": 0.8}, "electron_density_of_states_mass_mₑ": 0.66, "effective_density_of_conduction_states_at_300_K_per_cm3": 1.3e+19, "conduction_bottom_at": "zone-boundary point k = (0, 0, 1)", "distance_to_the_next_conduction_band_eV": 0.59, "hole_mass_mₑ": 4.8, "hole_masses_by_direction_mₑ": {"along b": 2.9, "along c": 5.8, "along a": 8.9}, "hole_density_of_states_mass_mₑ": 8.4, "effective_density_of_valence_states_at_300_K_per_cm3": 6.1e+20, "valence_top_at": "near k = (0, 0.71, 0)", "distance_to_the_next_valence_band_eV": 0.0}, "structure": {"cell": {"a": 7.305, "b": 7.511, "c": 10.423}, "sites": [["Bi", "4a", 0, 0, 0], ["Ta", "4b", 0, 0, 0.5], ["Ta", "4c", 0.25, 0.25, 0.25], ["O", "4e", 0, 0.25, 0.1774], ["O", "4e", 0, 0.25, 0.5526], ["O", "16j", 0.2025, 0.0641, 0.3793], ["F", "4e", 0, 0.25, 0.8848]], "relaxed_in": "r²SCAN", "starting_structure": "a calculated one from the Materials Project"}, "ground_state": {"method": "r²SCAN", "program": "dft", "energy_above_hull_meV_per_atom": 75, "magnetic_order": "none"}, "notes_on_the_results": {"notes": ["The remaining notes are on the crystal's structure and ground state.", "Without spin–orbit coupling, a wide gap in r²SCAN of an oxide of Bi is typically within about 10% of the measured edge of absorption."], "on_the_method": {"known_error": "We have no test on bands as narrow as its holes', whose masses depend strongly on the functional, and whose real carriers often hop as small polarons."}}, "run_times": {"this_property": ["r²SCAN single point with band energies, 5 runs (20 atoms, 45 k-points): from 14 s (bands at 38 k-points) to 25 s (bands at 320 k-points) on 16 vCPUs (AMD EPYC), summing to 97 s.", "r²SCAN single point with band energies (20 atoms, 45 k-points, bands at 1 k-point): 12 s on 4 vCPUs (AMD EPYC).", "BoltzTraP2, band interpolation and Boltzmann transport (20 atoms, 6 bands, 476 irreducible k-points): 5 s on 4 vCPUs (Intel Xeon).", "Together these used 27 vCPU-minutes."]}}